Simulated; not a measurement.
{"material": "amorphous Hf₅₇Al₂₆Ti₁₇ oxide", "family": "amorphous high-κ oxides", "design": {"base": "Hf", "second": "Ti", "second_percent": 17, "third": "Al", "third_percent": 26, "fourth": null, "fourth_percent": 0, "nitrogen": 0}, "nominal_atomic_percent": {"Al": 9.06, "Hf": 19.86, "O": 65.16, "Ti": 5.92}, "method": "One cell of this glass, which learned potentials quenched from the melt and DFT then relaxed. One cell's values scatter about the glass's. Springs kept the hot anions from pairing. So fast a quench leaves more disorder than a real glass has, and the composition may really crystallise or unmix. VASP then calculated the cells in r²SCAN+rVV10 at one k-point, without spin. A cell counts as relaxed if no force is over 0.15 eV/Å. A learned potential proposes how the ions follow a strain or a field, and directions in which it slides are pinned. That can leave one cell's modulus a fifth too high. The moduli are Voigt's averages, an upper bound. Neighbours are counted within 1.32 times the cation's usual distance to its three nearest anions, and their means are over the cations. The mean bond length averages each kind of bond's median. The formation energy is from the elements' crystals and molecules, whose runs had their own cutoff and k-meshes, with no correction. The electrons' responses are plain r²SCAN's. The spectrum is of independent electrons on a finer mesh, with the empty bands raised by HSE06's shift. Tauc's line is fitted where α is 30,000 to 200,000 per cm, and no gap is given where it ends well below the cells' lowest transitions. The index is at 633 nm, from ε∞ in a finite field, with that spectrum's dispersion.", "check_against_measurements": {"summary": "Against measurements on dense films and bulk glasses of oxides and oxynitrides, this method's mean error, and its root-mean-square error in a change, were: density 1% low and 5% (45 cases); Young's modulus 18% low and 21% (29 cases); index 1% high and 3% (34 cases); dielectric constant κ 3% low and 37% (76 cases); Tauc gap 13% low and 23% (31 cases, and 1 with no value). Over amorphous materials of all sorts, they were 1% high and 2% for 50 bond lengths, and 1% high and 13% for 53 coordination numbers. No formation energy or thermal conductivity was compared.", "properties": {"density": {"bar": "met", "least_change_taken_as_resolved": "12%"}, "Young's modulus": {"bar": "missed, with an error in a change of 21% (23% among films), against a bar of 11% and 64% for predicting no change", "least_change_taken_as_resolved": "26%"}, "refractive index": {"bar": "missed, with an error in a change of 4.1% among films, against a bar of 3.5% and 19% for predicting no change", "least_change_taken_as_resolved": "7%"}, "dielectric constant κ": {"bar": "missed, with an error in a change of 37% (45% among films), against a bar of 15% and 90% for predicting no change", "least_change_taken_as_resolved": "57%"}, "Tauc gap": {"bar": "missed, with an error in a change of 23%, against a bar of 9% and 39% for predicting no change", "least_change_taken_as_resolved": "26%"}, "mean bond length": {"bar": "missed, with an error in a change of 2.7% among films, against a bar of 2% and 22% for predicting no change", "least_change_taken_as_resolved": "4%"}, "mean coordination number": {"bar": "missed, with an error in a change of 13% (15% among films), against a bar of 10% and 69% for predicting no change", "least_change_taken_as_resolved": "17%"}}}, "atoms_in_the_cell": {"Al": 10, "Hf": 20, "O": 67, "Ti": 6}, "density_g_per_cm3": 7.318, "youngs_modulus_gpa": 149.45, "mean_coordination": 5.861, "mean_bond_length_angstrom": 2.021, "formation_energy_ev_per_atom": -3.524, "bulk_modulus_gpa": 146.356, "shear_modulus_gpa": 56.192, "failures": [], "structure_from_the_learned_potential": {"cubic_cell_side_angstrom": 10.601, "positions_angstrom": {"Al": [[2.098, 3.128, 1.529], [8.467, 1.801, 6.937], [9.089, 1.56, 9.84], [8.484, 4.596, 6.409], [6.46, 10.042, 3.204], [5.72, 5.923, 7.834], [8.208, 7.742, 8.039], [2.568, 2.197, 9.062], [6.665, 8.53, 5.706], [3.993, 3.131, 3.918]], "Hf": [[9.754, 2.329, 1.914], [5.838, 2.93, 8.501], [0.818, 8.186, 2.58], [10.567, 7.024, 5.984], [3.348, 8.714, 8.007], [3.432, 0.977, 6.268], [6.215, 7.896, 0.076], [3.705, 5.206, 10.547], [0.601, 7.109, 9.462], [8.143, 7.386, 2.787], [9.058, 9.361, 0.381], [3.626, 8.617, 4.366], [6.736, 2.226, 4.204], [3.05, 5.811, 6.332], [1.673, 0.791, 3.424], [6.193, 10.354, 8.475], [0.679, 3.1, 6.544], [9.503, 10.066, 4.603], [0.122, 10.341, 7.804], [1.622, 10.342, 0.19]], "O": [[6.098, 6.999, 6.254], [3.916, 2.252, 7.86], [7.344, 9.137, 7.213], [9.972, 7.147, 3.903], [8.853, 5.313, 2.568], [9.404, 3.354, 7.526], [0.845, 9.494, 4.184], [2.983, 4.394, 4.552], [4.651, 10.091, 7.121], [5.011, 6.489, 0.654], [10.099, 8.962, 6.351], [9.414, 9.22, 2.451], [3.14, 4.655, 1.893], [10.202, 1.105, 3.462], [7.551, 2.633, 9.699], [5.695, 3.395, 1.012], [1.218, 6.877, 7.522], [10.417, 0.184, 10.007], [2.067, 9.899, 2.055], [8.865, 0.737, 8.316], [4.033, 6.739, 7.98], [3.259, 10.57, 4.455], [0.545, 3.67, 2.595], [1.661, 9.004, 9.133], [6.497, 6.189, 2.894], [2.833, 7.704, 2.774], [9.79, 3.055, 10.549], [4.853, 1.997, 5.018], [3.046, 2.215, 2.757], [8.923, 6.454, 6.986], [1.822, 1.938, 5.298], [6.604, 8.804, 2.009], [1.996, 4.333, 7.183], [8.467, 0.891, 0.849], [1.564, 6.323, 4.85], [0.38, 8.398, 0.603], [7.816, 2.924, 2.487], [4.228, 6.54, 4.39], [2.05, 10.31, 7.059], [7.213, 4.533, 7.872], [8.265, 7.517, 0.735], [5.533, 9.222, 4.507], [9.571, 8.502, 8.936], [2.216, 6.361, 10.205], [3.049, 8.034, 6.103], [2.949, 0.707, 9.875], [5.61, 1.243, 9.865], [2.581, 3.368, 10.393], [6.839, 6.986, 8.904], [7.962, 2.875, 5.57], [1.069, 1.549, 1.35], [4.883, 8.971, 9.437], [7.585, 5.296, 5.039], [5.606, 3.928, 3.601], [10.177, 4.688, 5.379], [6.661, 1.483, 7.309], [4.971, 4.643, 9.071], [7.321, 9.593, 9.969], [5.935, 0.945, 2.386], [9.859, 5.635, 9.481], [1.06, 1.865, 8.128], [4.971, 4.823, 6.374], [7.6, 4.968, 0.337], [9.865, 0.895, 6.123], [7.612, 0.394, 4.226], [7.974, 8.527, 4.536], [1.009, 6.126, 2.354]], "Ti": [[6.898, 4.613, 1.975], [5.873, 5.572, 4.879], [6.484, 1.804, 0.81], [10.392, 5.221, 3.471], [8.605, 4.379, 9.562], [2.739, 5.831, 3.292]]}}, "structure_relaxed_by_dft": {"cubic_cell_side_angstrom": 10.566, "positions_angstrom": {"Al": [[2.026, 3.113, 1.517], [8.435, 1.77, 6.917], [9.049, 1.52, 9.803], [8.456, 4.558, 6.399], [6.399, 10.063, 3.176], [5.719, 5.891, 7.781], [8.189, 7.689, 8.04], [2.546, 2.195, 9.01], [6.64, 8.526, 5.698], [3.967, 3.14, 3.868]], "Hf": [[9.646, 2.32, 1.912], [5.823, 2.932, 8.458], [0.819, 8.172, 2.594], [10.539, 6.99, 6.0], [3.341, 8.704, 7.978], [3.479, 0.981, 6.22], [6.185, 7.858, 0.097], [3.735, 5.102, 10.542], [0.682, 7.077, 9.479], [8.131, 7.379, 2.821], [9.038, 9.308, 0.382], [3.613, 8.589, 4.337], [6.741, 2.318, 4.122], [3.048, 5.797, 6.32], [1.658, 0.802, 3.427], [6.206, 10.316, 8.462], [0.668, 3.078, 6.517], [9.462, 10.053, 4.601], [0.156, 10.295, 7.798], [1.627, 10.327, 0.211]], "O": [[6.131, 6.961, 6.21], [3.906, 2.248, 7.833], [7.335, 9.08, 7.212], [9.942, 7.139, 3.945], [8.804, 5.356, 2.57], [9.355, 3.332, 7.554], [0.839, 9.487, 4.194], [2.938, 4.366, 4.548], [4.675, 10.049, 7.105], [5.301, 6.139, 0.769], [10.08, 8.926, 6.356], [9.393, 9.187, 2.453], [3.082, 4.628, 1.905], [10.147, 1.128, 3.462], [7.535, 2.621, 9.658], [5.512, 3.424, 0.874], [1.254, 6.854, 7.531], [10.38, 0.166, 9.969], [2.072, 9.857, 2.071], [8.791, 0.679, 8.294], [4.069, 6.757, 7.896], [3.268, 10.547, 4.428], [0.491, 3.658, 2.559], [1.638, 9.001, 9.096], [6.456, 6.27, 2.992], [2.831, 7.654, 2.748], [9.784, 3.005, 10.499], [4.865, 2.033, 4.965], [3.01, 2.213, 2.73], [8.892, 6.395, 6.987], [1.832, 1.928, 5.288], [6.529, 8.81, 1.986], [1.987, 4.302, 7.17], [8.426, 0.852, 0.835], [1.558, 6.322, 4.85], [0.4, 8.364, 0.616], [7.692, 2.954, 2.333], [4.174, 6.511, 4.41], [2.088, 10.305, 7.052], [7.166, 4.507, 7.811], [8.207, 7.477, 0.771], [5.519, 9.212, 4.497], [9.563, 8.408, 8.948], [2.397, 6.45, 10.205], [3.015, 8.04, 6.074], [2.952, 0.728, 9.856], [5.613, 1.221, 9.831], [2.53, 3.378, 10.345], [6.813, 6.937, 8.897], [7.996, 2.825, 5.533], [1.03, 1.528, 1.347], [4.857, 8.912, 9.458], [7.559, 5.178, 5.003], [5.531, 3.967, 3.488], [10.154, 4.663, 5.395], [6.634, 1.477, 7.274], [4.921, 4.642, 8.998], [7.306, 9.481, 9.929], [5.859, 0.99, 2.353], [9.943, 5.569, 9.501], [1.028, 1.85, 8.115], [4.951, 4.803, 6.337], [7.637, 4.907, 0.305], [9.855, 0.903, 6.12], [7.576, 0.449, 4.155], [7.958, 8.539, 4.548], [0.978, 6.119, 2.356]], "Ti": [[6.592, 4.794, 1.768], [5.869, 5.576, 4.845], [6.428, 1.855, 0.807], [10.311, 5.212, 3.458], [8.675, 4.318, 9.508], [2.695, 5.799, 3.309]]}}, "run_times": ["melt and quench on the learned potential PET-MAD-S 1.6 (with VASP's single points, to correct its pressure), 6 runs (98 to 103 atoms): 5,550 to 8,080 s each on 4 vCPUs (AMD EPYC).", "r²SCAN+rVV10 relaxation in VASP, 6 runs (98 to 103 atoms): 341 to 2,100 s each on 16 vCPUs (AMD EPYC, Intel Xeon).", "r²SCAN response to a field in VASP, 4 runs (98 to 103 atoms): 1,607 to 1,935 s each on 16 vCPUs (AMD EPYC).", "r²SCAN+rVV10 force constants in VASP, 4 runs (98 to 103 atoms): 748 to 1,114 s each on 16 vCPUs (AMD EPYC, Intel Xeon).", "r²SCAN+rVV10 elastic constants in VASP, with no result: 1,055 s on 16 vCPUs (Intel Xeon).", "HSE06 levels in VASP, 4 runs (98 to 103 atoms): 191 to 305 s each on 16 vCPUs (AMD EPYC, Intel Xeon).", "r²SCAN optical spectrum in VASP, 4 runs (98 to 103 atoms): 496 to 834 s each on 16 vCPUs (AMD EPYC, Intel Xeon).", "r²SCAN+rVV10 elastic constants in VASP, 5 runs (98 to 103 atoms): 1,037 to 1,550 s each on 16 vCPUs (AMD EPYC, Intel Xeon)."]}